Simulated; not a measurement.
{"formula": "PbPaUS6", "space_group": "P-31c", "property": "refractive index and optical absorption", "method": {"name": "r²SCAN+rVV10 by independent particles, moved to HSE06's gap, without excitons, local fields, phonons or spin–orbit coupling", "program": "dft", "known_error": "We have no test on magnets, and in our tests on 54 other crystals with direct gaps over 1.2 eV, it missed the refractive index measured below the gap by 3% on average."}, "notes": ["Spin–orbit coupling, which is left out, splits a partly filled f shell, and may change the gap and this spectrum markedly.", "The onsets share the error of HSE06's gap. We have no test on such magnets, and in our tests on four magnetic dioxides of actinides HSE06 missed the measured gap by 0.3 eV on average.", "The remaining notes are on the crystal's structure and ground state.", "Few compounds of Pa have been made, so a missing competing phase is likelier than usual.", "A partly filled 5f shell has several states in r²SCAN, and a calculation can end in one that is up to 0.1 eV per atom above the lowest, with another gap and another ranking of the magnetic orders.", "The ground state's moments on uranium are the spins alone, without the orbital moments that spin–orbit coupling brings. The real moments on uranium, and their order, may be quite different, or they may vanish.", "r²SCAN puts the filled 5f levels of uranium too high and the empty ones too low, so the real gap may be much wider than r²SCAN's.", "With spin–orbit coupling a gap in r²SCAN+rVV10 is usually too narrow, so it needn't be nearer the real one than the gap without.", "r²SCAN+rVV10 can choose the wrong magnetic order, or give one to a crystal that really has none."], "caution": "Some of these results are doubtful; see the notes after them.", "structure": {"cell": {"a": 6.911, "c": 11.924}, "sites": [["Pb", "2b", 0, 0, 0], ["Pa", "2c", "1/3", "2/3", 0.25], ["U", "2d", "2/3", "1/3", 0.25], ["S", "12i", 0.0028, 0.3648, 0.6306]], "relaxed_in": "r²SCAN+rVV10", "starting_structure": "a calculated one from the Alexandria database"}, "values": {"refractive_index_at_long_wavelengths": 2.78, "electronic_permittivity": 7.72, "refractive_index_at_589_nm": 3.32, "refractive_index_at_589_nm_by_polarisation": {"across c": 3.31, "along c": 3.34}, "birefringence_at_long_wavelengths": 0.186, "birefringence_at_589_nm": 0.025, "abbe_number": null, "onset_of_direct_absorption_at_1_per_μm_eV": 1.57, "onset_above_band_gap_eV": 0.15, "onset_of_direct_absorption_at_10_per_μm_eV": 2.22, "direct_absorption_at_589_nm_per_μm": 4.3, "efficiency_of_an_ideal_solar_cell_0.5_μm_thick_by_direct_absorption_percent": 27.1}, "ground_state": {"method": "r²SCAN+rVV10", "program": "dft", "energy_above_hull_meV_per_atom": 63, "magnetic_order": "antiferromagnetic", "kind_of_order_is_decided_in_this_method": false}, "notes_on_the_results": {"notes": ["Every transition is moved up by 0.66 eV, which makes the least direct gap 1.43 eV, as in HSE06. That is also its band gap, to within 0.02 eV.", "The transition across r²SCAN+rVV10's least direct gap, at Γ, is weak: its Kane energy 2|p|²/m is 0.24 eV, as a mean over polarisations (0.36 across c and 0.00 along c). That is summed over the 2 transitions within about 0.03 eV of the lowest. The first transition at that point whose mean Kane energy is 1 eV or more lies 2.49 eV higher.", "Some polarisation reaches 1 per μm at 1.48 eV, and at 1.85 eV all of them do, a spread of 0.37 eV. By axis, it is first reached at 1.48 eV across c and 1.85 eV along c.", "Up to 8 eV, the mean ε₂, smoothed by 0.1 eV, has peaks of 7.4 at 3.6 eV and 8.6 at 5.2 eV.", "Light of 589 nm lies above the direct gap, so the index there is the real part of a complex one, which we haven't tested and which can change fast with the wavelength. The mean index rises by 0.2642 from 656 to 486 nm, for an Abbe number of 8.8, which doesn't count, since the crystal absorbs at or near those wavelengths.", "Sunlight (AM1.5G) offers 31.9 mA/cm² above the band gap of 1.42 eV, of which a film 500 nm thick on a mirror, with no reflection at its front, absorbs 26.2. With only the radiative loss of a perfect absorber with that gap, a film's efficiency would be 27.1%.", "In a magnet one shift for all transitions is crude, and those within an ion's own shell, which colour many such crystals, are missing. With Pb, Pa and uranium, spin–orbit coupling could lower the edge by anything from almost nothing to about 1.2 eV, and no value from this spectrum is corrected for that. If p, d or f levels of Pb, Pa and uranium form a band edge, spin–orbit coupling mixes them, which can brighten a weak or forbidden transition, though not one that parity forbids, and can shrink the spread between polarisations. r²SCAN+rVV10 misplaces the f levels of Pa and uranium, so the transitions from or to them are unreliable.", "The remaining notes are on the crystal's structure and ground state.", "The magnetic order is undecided, since the lowest states are too close to rank with confidence.", "The gap depends on the order: in r²SCAN+rVV10 and on the same k-points, another state, with a net moment of 1.0 μB per formula unit, has a gap that is 0.05 eV narrower."]}, "run_times": {"this_property": ["HSE06 single point with band energies, 2 runs (18 atoms, 18 k-points, bands at 4 k-points, spin-polarised): 8.4 to 9.6 min each on 16 vCPUs (Intel Xeon).", "PBEsol+U single point, 2 runs (18 atoms, 12 k-points, spin-polarised): 40 to 69 s each on 4 vCPUs (Intel Xeon).", "PBEsol+U search for the lowest filling of the orbitals (18 atoms, 12 k-points, spin-polarised, light settings): 75 s on 4 vCPUs (Intel Xeon).", "r²SCAN+rVV10 single point with independent-particle optics, 2 runs (18 atoms, 96 k-points, spin-polarised): 72 s (1 k-point for the optics, 76 empty bands) and 11 min (136 empty bands, k·p interpolation between the k-points) on 16 vCPUs.", "Together these used 8.3 vCPU-hours."]}}